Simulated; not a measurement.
{"formula": "TlFe2Cl6", "space_group": "C2", "property": "magnetic ground state among collinear orders", "method": {"name": "r²SCAN+U+rVV10 (U = 2.5 eV on Fe)", "program": "dft", "known_error": "On oxides and halides with a U in our tests, it told rightly whether a magnet has a net moment or is an antiferromagnet in 158 of 184, missed measured ordered moments by 0.3 μB on average, and gave an order to 10 of 11 that really have none. Its competing phases and elements may have used any of our builds. Put on one zero, their energies agreed within 0.13 meV per atom in nine of ten, but about one magnetic run in fifty ended in another state."}, "notes": ["The moments are spins alone, and a site's is that within a sphere whose radius is about 0.4 of its atom's shortest bond.", "A label such as Fe2 counts that element's sites, in the structure's order.", "The values with spin–orbit coupling rest on a further run, with no atom moved and the spins started along c. All the others leave it out.", "In our tests on five chlorides and bromides, the gap in r²SCAN with a U was up to 1.5 eV too narrow.", "With a U, an order of the d orbitals can distort a crystal far more than it really does."], "caution": "Some of these results are doubtful; see the notes after them.", "values": {"magnetic_order": "antiferromagnetic", "kind_of_order_is_decided_in_this_method": true, "net_moment_μB_per_formula_unit": 0.0, "site_moments_μB": {"Fe2": [3.41, -3.41], "Fe1": [3.86, -3.86], "Cl1": [0.05, -0.05], "Cl2": [0.17, -0.17], "Cl5": [0.14, -0.14], "Cl3": [0.05, -0.05], "Cl4": [0.11, -0.11], "Cl6": [0.1, -0.1]}, "with_spin_orbit": {"sizes_of_spin_moments_μB": {"Fe": {"from": 3.41, "to": 3.86}, "Cl": {"from": 0.05, "to": 0.17}}}, "without_it_on_the_same_k_points": {"sizes_of_spin_moments_μB": {"Fe": {"from": 3.41, "to": 3.86}, "Cl": {"from": 0.05, "to": 0.17}}}, "list_of_orders": [{"order": "the ground state's order (spins opposed in all of the Fe1–Fe2 pairs at 3.69 Å, all at 3.90 Å, all of the Fe1–Fe1 pairs at 4.92 Å and all of the Fe1–Fe2 pairs at 5.73 Å)", "energy_meV_per_magnetic_atom": -15.2}, {"order": "spins opposed in all of the Fe1–Fe2 pairs at 3.69 Å, all at 3.90 Å, all of the Fe1–Fe1 pairs at 4.92 Å and none of the Fe1–Fe2 pairs at 5.73 Å", "energy_meV_per_magnetic_atom": -14.2}, {"order": "spins opposed in all of the Fe1–Fe2 pairs at 3.69 Å, all at 3.90 Å, none of the Fe1–Fe1 pairs at 4.92 Å and all of the Fe1–Fe2 pairs at 5.73 Å", "energy_meV_per_magnetic_atom": -13.8}, {"order": "parallel spins", "energy_meV_per_magnetic_atom": 0}]}, "structure": {"cell": {"a": 12.792, "b": 13.916, "c": 6.065, "beta": 97.38}, "sites": [["Tl", "2a", 0, 0, 0], ["Tl", "2b", 0, 0.2415, 0.5], ["Fe", "4c", 0.1905, 0.6966, 0.9885], ["Fe", "4c", 0.1939, 0.5296, 0.4711], ["Cl", "4c", 0.1007, 0.412, 0.2966], ["Cl", "4c", 0.1194, 0.8225, 0.8192], ["Cl", "4c", 0.1292, 0.0332, 0.482], ["Cl", "4c", 0.1327, 0.5588, 0.8258], ["Cl", "4c", 0.1363, 0.201, 0.9883], ["Cl", "4c", 0.1411, 0.6883, 0.3294]], "relaxed_in": "r²SCAN+U+rVV10 (U = 2.5 eV on Fe)", "starting_structure": "a calculated one from the Open Quantum Materials Database"}, "ground_state": {"method": "r²SCAN+U+rVV10", "program": "dft", "energy_above_hull_meV_per_atom": 98}, "notes_on_the_results": {"notes": ["By their coarse meshes of k-points, the list's energies can be several meV off.", "The crystal's relaxation began in space group C2/c with 18 atoms in the primitive cell, and didn't keep that symmetry.", "Spins are opposed in all of the Fe1–Fe2 pairs at 3.73 Å and in all at 3.91 Å. The spins form alternating (1 0 −1) layers, 2.9 Å apart.", "This is the lowest state found from 19 collinear starts. The list's distances and energies, per Fe, are from rougher runs with fewer k-points, on the structure relaxed from parallel spins. With the two compared states relaxed and with the full k-points, this state lies 17.3 meV per Fe below parallel spins. The list leaves out further states, from −13.3 up.", "The electrons with a U may settle in several states, and this is the lowest that a search found in this cell. The orbitals with a U have less symmetry than the starting structure, and the atoms were free to follow. A run that starts from free atoms' orbitals, with high parallel spins, ends instead in a metal. That lies 5 meV per atom above the lowest state that a search of the orbitals finds, with both on a starting guess that a learned potential had relaxed and DFT hadn't."]}}